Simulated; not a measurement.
{"formula": "Na3ErY2S6", "space_group": "C2/m", "property": "refractive index and optical absorption", "method": {"name": "r²SCAN by independent particles, moved to HSE06's gap, without excitons, local fields, phonons or spin–orbit coupling", "program": "our DFT code", "known_error": "We have no test with 4f electrons held in the core, and in our tests on 54 other crystals with direct gaps over 1.2 eV, it missed the refractive index measured below the gap by 3% on average."}, "notes": ["The 4f electrons of Er are held in the core, so every transition from or to them is missing, and the real crystal can absorb light below these onsets.", "The onsets share the error of HSE06's gap. In our tests on six semiconductors with 4f electrons in the core, HSE06's gap was narrower than the measured one, mostly an edge of absorption, by 0.35 eV on average and by up to 0.6.", "Coordinates of k are in the reciprocal axes of the conventional cell.", "The remaining notes are on the crystal's structure and ground state.", "Er is calculated as trivalent, with its 4f electrons held in the core, so their moment and levels are left out. Its PAW file is pslibrary's, regenerated with an added f projector that was set by agreement with VASP.", "The gap in r²SCAN is usually too narrow, but the 4f levels that are left out, above all Pr's and Tb's, can really lie inside a wide gap, and make the real one narrower still."], "values": {"refractive_index_at_long_wavelengths": 2.2, "electronic_permittivity": 4.84, "refractive_index_at_589_nm": 2.3, "refractive_index_at_589_nm_by_polarisation": {"perpendicular to the ab plane": 2.21, "along a": 2.34, "along b": 2.34}, "birefringence_at_long_wavelengths": 0.106, "birefringence_at_589_nm": 0.131, "abbe_number": 16, "onset_of_direct_absorption_at_1_per_μm_eV": 4.11, "onset_above_band_gap_eV": 0.85, "onset_of_direct_absorption_at_10_per_μm_eV": 4.16, "direct_absorption_at_589_nm_per_μm": 0, "efficiency_of_an_ideal_solar_cell_0.5_μm_thick_by_direct_absorption_percent": 0.0}, "structure": {"cell": {"a": 6.86, "b": 11.884, "c": 6.998, "beta": 109.08}, "sites": [["Na", "2a", 0, 0, 0], ["Na", "4g", 0, 0.3333, 0], ["Er", "2d", 0, 0.5, 0.5], ["Y", "4h", 0, 0.1666, 0.5], ["S", "4i", 0.2452, 0, 0.7277], ["S", "8j", 0.2413, 0.3346, 0.7278]], "relaxed_in": "r²SCAN", "starting_structure": "a calculated one from the Alexandria database"}, "ground_state": {"method": "r²SCAN", "program": "our DFT code", "energy_above_hull_meV_per_atom": 0, "magnetic_order_without_4f_moments": "none"}, "notes_on_the_results": {"notes": ["Every transition is moved up by 0.58 eV, which makes the least direct gap 3.64 eV, as in HSE06. The band gap in HSE06 is 3.26 eV, and without phonons nothing is absorbed between the two.", "The transition across r²SCAN's least direct gap, at a point near k = (0, 0.86, 0.01), is forbidden or nearly so: its Kane energy 2|p|²/m is under 0.01 eV. The first transition at that point whose mean Kane energy is 1 eV or more lies 0.59 eV higher.", "Direct absorption that is under 1 per μm, but can still matter in a thick piece, begins at the least direct gap of 3.64 eV.", "The polarisations' onsets lie close together: their spread, from where one reaches 1 per μm to where all do, is 0.01 eV.", "Up to 11 eV, the mean ε₂, smoothed by 0.1 eV, has peaks of 9.1 at 4.7 eV and 9.2 at 7.3 eV."]}, "run_times": {"this_property": ["Our DFT code, HSE06 single point with band energies (12 atoms, 36 k-points, bands at 5 k-points): 1.8 min on 16 vCPUs (Intel Xeon).", "Our DFT code, r²SCAN single point with independent-particle optics (12 atoms, 4×4×4 k-mesh, 114 bands, k·p interpolation between the k-points): 3.1 min on 4 vCPUs (Intel Xeon).", "Our DFT code, r²SCAN single point with independent-particle optics (12 atoms, 4×4×4 k-mesh, 1 k-point for the optics, 39 empty bands): 40 s on 4 vCPUs (Intel Xeon).", "Together these used 44 vCPU-minutes."]}}